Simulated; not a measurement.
{"formula": "Zr5Ge2", "space_group": "C2/c", "property": "optical response and colour of a metal", "method": {"name": "r²SCAN", "program": "dft", "known_error": "In our tests on 21 metals, its reflectance near 633 nm missed the measured one by 4 percentage points in the median, but by 19 to 28 in copper, TiN and AuAl₂, and in an earlier test by 38 in VN."}, "notes": ["The spectrum is that of independent particles, without local fields or spin–orbit coupling. The free electrons' damping isn't calculated, but taken as 0.1 eV. The transitions between bands are smeared by 0.1 eV, and their lifetimes, which would smooth peaks and dips, are left out.", "A reflectance is a flat surface's at normal incidence, and the colour is that of its mirror reflection in daylight. They and ε are means over polarisations. The film is free-standing and has that mean ε, and the sunlight is AM1.5G. The sphere is far smaller than the wavelength, and a value for a range is a mean over photon energy.", "The lowest plasmon is taken as the first energy at which ε₁ rises through zero with an ε₂ under 2, or under 5 if that zero is sharp. The strongest peak of energy loss can lie far higher. Over 8 eV ε₁ often grazes zero, so the plasmon can be many eV wide, and another zero could have counted. Its energy hasn't been tested against measurement."], "values": {"unscreened_plasma_energy_of_free_electrons_eV": 1.88, "least_unscreened_plasma_energy_over_polarisations_eV": 1.77, "polarisation_of_plasmon_and_onset": "in the direction in which the crystal conducts best", "lowest_plasmon_eV": 17.07, "interband_onset_eV": null, "reflectance_percent": {"450 nm": 49, "550 nm": 50, "633 nm": 51, "650 nm": 51}, "permittivity_at_633_nm": {"ε1": 2.6, "ε2": 19}, "interband_ε2": {"0.5 eV": 59, "0.75 eV": 52, "1 eV": 40, "1.25 eV": 28, "1.5 eV": 24, "2 eV": 19, "3 eV": 14, "5 eV": 10}, "colour_CIELAB": {"L*": 76, "a*": 0, "b*": 1, "C*": 1}, "sunlight_absorbed_by_an_opaque_piece_percent": 45, "daylight_through_a_10_nm_film_percent": 25, "width_of_hyperbolic_range_eV": 0.0, "absorption_of_a_small_sphere_in_water_um2_per_um3": {"400 to 700 nm": 15, "700 to 1350 nm": 5.3}, "mean_interband_ε2_from_800_to_2500_nm": 40}, "structure": {"cell": {"a": 14.441, "b": 5.586, "c": 7.359, "beta": 95.68}, "sites": [["Zr", "4e", 0, 0.1462, 0.25], ["Zr", "8f", 0.0914, 0.3615, 0.9277], ["Zr", "8f", 0.2286, 0.0821, 0.3181], ["Ge", "8f", 0.1038, 0.1731, 0.5779]], "relaxed_in": "r²SCAN", "starting_structure": "a calculated one from the Alexandria database"}, "ground_state": {"method": "r²SCAN", "program": "dft", "energy_above_hull_meV_per_atom": 107, "magnetic_order": "none"}, "notes_on_the_results": {"notes": ["The free electrons' plasma energy is 1.88 eV (2.0 along b, 1.9 at 21° from a and 1.8 at 27° from c). The plasmon is given for light polarised in the direction in which the crystal conducts best. That polarisation's ε₁ first rises through zero at 0.43 eV, but with an ε₂ of 63 that is too damped to count as a plasmon. The lowest zero that is sharp, or has little loss, is the plasmon at 17.07 eV.", "For light polarised in the direction in which the crystal conducts best, the ε₂ of the transitions between bands is already over 1 at 0.3 eV, the lowest energy that is looked at, so no onset is given. A clear window, in which it stays under 1 just above the plasmon, is looked for only where the plasmon lies under 5 eV.", "At 633 nm, depending on the polarisation, the reflectance runs from 47 to 53%, a contrast of 6 points.", "The absorption of a small sphere of it in water has no strong, clear peak between 0.5 and 5 eV, but rises to 48 μm² per μm³ by 5 eV. The sphere's plasmon needs ε₁ near −3.5 and a small ε₂.", "From 2.63 eV to 4.00 eV, ε₁ is negative for one polarisation and positive for another, and that is the widest of several such stretches. But to count as hyperbolic it has to be larger in size than ε₂ in both, and no such range is 0.05 eV wide. Within that stretch it comes nearest at 3.00 eV, where ε is −1.3 + 14i along b and 1.3 + 14i at 3° from c."]}, "run_times": {"this_property": ["r²SCAN single point with independent-particle optics (14 atoms, 216 k-points, 108-point k-mesh for the optics, 224 bands, k·p interpolation between the k-points): 51 s on 16 vCPUs (AMD EPYC)."]}}